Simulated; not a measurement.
{"formula": "ZrSiO4", "space_group": "I4_1/a", "property": "point defect", "of": {"defect": "Al on Zr's site"}, "method": {"name": "DD-RSH-CAM supercell at one k-point, with the atoms held where r²SCAN left them after a search in PBEsol, and corrected for its size", "program": "VASP 6.6.1, with our DFT code for the band gap and the permittivities, and pydefect 0.10.1 for the correction", "known_error": "Four deep acceptors' levels were 0.4 to 1.2 eV deeper than measured."}, "notes": ["Charges from +3 to −1 were calculated, in a supercell of 96 atoms whose images lie 9.5 Å apart. There, at one mean-value k-point, away from Γ, VASP relaxed 13 defect structures with PBEsol, and then, with r²SCAN, the best at each charge that the defect held. A relaxation stops, often at its first step in the second functional, once it is predicted to gain under 4 meV more in the first or 8 meV in the second, and that gain is counted. One that runs out of steps may have up to 50 meV left. The size correction (after Kumagai and Oba) uses a static permittivity of 13.6 to 15.6 by axis.", "VASP then ran DD-RSH-CAM on four of the defect's structures and on the perfect cell, with the atoms held. Those are the states that were stable in r²SCAN or might become so, and the hybrid hasn't tested any other charge. The valence-band top is the perfect cell's highest level, moved by r²SCAN's step from its k-point to the true top, and the gap of 7.3 eV is DD-RSH-CAM's by our DFT code. DD-RSH-CAM's share of exact exchange falls from 100% at short range to 24% at long range, which is the inverse of the crystal's electronic permittivity, and is half way between at 0.3 Å. Where a band edge is made of d levels whose shell isn't full, DD-RSH-CAM's gap can be far too wide: by 1 to 3 eV in the monoxides from MnO to NiO (Liu et al., 2020, J. Phys.: Condens. Matter 32, 015502). In our tests it is 0.7 eV too wide in TiO₂, whose shell is empty, and in LiCoO₂, whose cobalt has no moment, it is 6.5 eV where HSE06 gives 4.2.", "This Al has no valence electron left to give once the defect's charge is −1, so at +1 the further holes are on the host's atoms, some of which may have formed a new bond. Only the nearest neighbours are listed, so longer bonds may be left out.", "The remaining notes are on the crystal's structure and ground state.", "The measured crystal that matches it was made under high pressure, and may be only metastable at normal pressure.", "A real form can lie above another if it is made at high pressure or temperature. DFT can also misrank two forms, as r²SCAN puts rutile above anatase, and hcp Co above bcc.", "The gap in r²SCAN is typically 20 to 30% too narrow, by our tests."], "caution": "Some of these results are doubtful; see the notes after them.", "structure": {"origin_choice": 2, "cell": {"a": 4.739, "c": 10.534}, "sites": [["Zr", "4a", 0, 0.25, 0.125], ["Si", "4b", 0, 0.25, 0.625], ["O", "16f", 0.1569, 0.0087, 0.2977]], "relaxed_in": "r²SCAN", "starting_structure": "a measured one from the Crystallography Open Database"}, "values": {"host_band_gap_eV": 7.31, "stable_charges": [1, 0, -1], "transition_levels": [{"charges": "+1/0", "above_valence_band_eV": 1.64, "below_conduction_band_eV": 5.67}, {"charges": "0/-1", "above_valence_band_eV": 2.02, "below_conduction_band_eV": 5.29}]}, "ground_state": {"method": "r²SCAN", "program": "our DFT code", "energy_above_hull_meV_per_atom": 69, "magnetic_order": "none"}, "notes_on_the_results": {"notes": ["As the Fermi level rises through the gap, the defect's charge goes from +1 to 0, then −1. (+1/0) lies 1.64 eV above the valence-band top and 5.67 eV below the conduction-band bottom. (0/−1) lies 2.02 eV above the valence-band top and 5.29 eV below the conduction-band bottom.", "Counting from the valence-band top, the study from r²SCAN's energies, in HSE06's gap of 6.0 eV, has (+1/0) unsettled at 0.47 eV; (0/−1) at 1.27 eV. That puts (0/−1) 4.71 eV below HSE06's conduction-band bottom. That study's energy at a charge of 0 isn't plain r²SCAN's, whose self-interaction tends to spread a carrier. The trapped hole's energy is taken from its orbital, as calculated in the same structure without that carrier.", "At a charge of −1, it has 8 O at 2.01 to 2.33 Å, where Zr had 8 O at 2.15 to 2.27 Å. At a charge of 0, with one unpaired electron and 77% of the atoms' spin on one O, it has 5 O at 1.87 to 2.02 Å, where Zr had 8 O at 2.15 to 2.27 Å (of which 3 O are now 2.42 to 2.79 Å away), and lies 0.5 Å off the site. At a charge of +1, it has 5 O at 1.84 to 1.99 Å, where Zr had 8 O at 2.15 to 2.27 Å (of which 3 O are now 2.48 to 2.85 Å away), and lies 0.6 Å off the site, and one O atom has moved 0.9 Å off its site.", "At a charge of +1, DD-RSH-CAM leaves a force of 1.5 eV/Å, net of any in the perfect cell, on an atom, so that state might gain up to some tenths of an eV by relaxing. With self-interaction taken out, the study in r²SCAN traps a hole 1.27 eV from the valence-band top, at a charge of 0. Methods can differ by half an eV or more on such a carrier, even on one structure.", "In the study in r²SCAN, the last hole at a charge of +1 is bound hardly more deeply, if at all, than one that traps itself in the perfect crystal, which gains 0.44 eV with its self-interaction avoided. So it may belong or pass to the host, and that charge may not be stable.", "The remaining notes are on the crystal's structure and ground state.", "The crystal lies 69 meV per atom above another structure of this formula, a measured one (COD 9005518) in space group I4_1/amd."]}, "run_times": {"this_property": ["Our DFT code, r²SCAN DFPT permittivity and Born charges with their ground state (12 atoms, 75 k-points, further k-points of its own for the field's response): 6 s on 16 vCPUs (AMD EPYC).", "Our DFT code, RPA@r²SCAN dielectric matrix at one q-point with its ground state (12 atoms, 9 k-points, 1,062 empty bands, 150 eV screening cutoff): 14 s on 16 vCPUs (AMD EPYC).", "Our DFT code, DD-RSH-CAM single point (12 atoms, 4×4×4 k-mesh): 16 s on 16 vCPUs (AMD EPYC).", "Our DFT code, DD-RSH-CAM's screened stand-in single point with band energies (12 atoms, 4×4×4 k-mesh, bands at 2 k-points): 31 s on 16 vCPUs (AMD EPYC).", "Our DFT code, r²SCAN single point (12 atoms, 75 k-points): 5 s on 4 vCPUs (AMD EPYC).", "Our DFT code, HSE06 single point with band energies (12 atoms, 4×4×4 k-mesh, bands at 2 k-points): 21 s on 16 vCPUs (AMD EPYC).", "Our DFT code, r²SCAN single point with band energies (12 atoms, 147 k-points, bands at 4 k-points): 6 s on 4 vCPUs (AMD EPYC).", "Our DFT code, r²SCAN DFPT Γ-point phonons, permittivity and Born charges with their ground state (12 atoms, 75 k-points, further k-points of its own for the field's response): 12 s on 16 vCPUs (AMD EPYC).", "pydefect, finite-size charge corrections, 24 runs: 2 to 5 s each on 4 vCPUs (AMD EPYC), summing to 72 s.", "Its runs, timed or not, include those on the perfect crystal, and the semilocal search for the defect's structures."]}}